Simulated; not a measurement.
{"formula": "FeCrO4F", "space_group": "C2/c", "property": "refractive index and optical absorption", "method": {"name": "r²SCAN+U by independent particles, moved to HSE06's gap, without excitons, local fields, phonons or spin–orbit coupling", "program": "dft", "known_error": "We have no test on magnets, and in our tests on 54 other crystals with direct gaps over 1.2 eV, it missed the refractive index measured below the gap by 3% on average."}, "notes": ["In a magnet one shift for all transitions is crude, and those within an ion's own shell, which colour many such crystals, are missing.", "The onsets share the error of HSE06's gap. In our tests on 44 magnetic insulators of 3d metals, HSE06 missed the measured gap, mostly an edge of absorption, by 0.7 eV on average, and was usually too wide.", "The remaining notes are on the crystal's structure and ground state.", "In our tests on oxides, the gap in r²SCAN with a U missed measured ones by 0.5 eV on average, and was about as often too wide as too narrow.", "r²SCAN+U can choose the wrong magnetic order, or give one to a crystal that really has none."], "structure": {"cell": {"a": 7.65, "b": 7.434, "c": 7.507, "beta": 119.99}, "sites": [["Fe", "4a", 0, 0, 0], ["Cr", "4e", 0, 0.3853, 0.25], ["O", "8f", 0.0124, 0.2562, 0.4327], ["O", "8f", 0.2019, 0.4875, 0.8434], ["F", "4e", 0, 0.9299, 0.25]], "relaxed_in": "r²SCAN+U (U = 2.5 eV on Fe and 1 eV on Cr)", "starting_structure": "a calculated one from the Open Quantum Materials Database"}, "values": {"refractive_index_at_long_wavelengths": 2.18, "electronic_permittivity": 4.77, "refractive_index_at_589_nm": 2.33, "refractive_index_at_589_nm_by_polarisation": {"along c": 2.23, "along b": 2.33, "perpendicular to the bc plane": 2.44}, "birefringence_at_long_wavelengths": 0.163, "birefringence_at_589_nm": 0.213, "abbe_number": 9.7, "onset_of_direct_absorption_at_1_per_μm_eV": 3.37, "onset_above_band_gap_eV": 0.14, "onset_of_direct_absorption_at_10_per_μm_eV": 3.46, "direct_absorption_at_589_nm_per_μm": 0, "efficiency_of_an_ideal_solar_cell_0.5_μm_thick_by_direct_absorption_percent": 1.8}, "ground_state": {"method": "r²SCAN+U", "program": "dft", "energy_above_hull_meV_per_atom": 0, "magnetic_order": "antiferromagnetic"}, "notes_on_the_results": {"notes": ["Every transition is moved up by 0.92 eV, which makes the least direct gap 3.30 eV, as in HSE06. The band gap in HSE06 is 3.23 eV, and without phonons nothing is absorbed between the two.", "The transition across r²SCAN+U's least direct gap is forbidden or nearly so: its Kane energy 2|p|²/m is under 0.01 eV. The first transition at that point whose mean Kane energy is 1 eV or more lies 1.96 eV higher.", "The polarisations' onsets lie close together: their spread, from where one reaches 1 per μm to where all do, is 0.06 eV.", "Up to 10 eV, the mean ε₂, smoothed by 0.1 eV, has peaks of 7.2 at 4.0 eV and 5.4 at 6.3 eV.", "The remaining notes are on the crystal's structure and ground state.", "The crystal's relaxation began in space group P-1 with 14 atoms in the primitive cell, and ended within 0.03 Å of the higher symmetry of space group C2/c."]}, "run_times": {"this_property": ["HSE06 single point with band energies (28 atoms, 3×3×3 k-mesh, bands at 8 k-points, spin-polarised): 70 s on 16 vCPUs (AMD EPYC).", "r²SCAN+U single point with independent-particle optics, 2 runs (28 atoms, 120 k-points, spin-polarised): 75 s (1 k-point for the optics, 80 empty bands) and 63 min (121 empty bands, k·p interpolation between the k-points) on 16 vCPUs (AMD EPYC).", "Together these used 17 vCPU-hours."]}}